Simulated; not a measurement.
{"material": "amorphous Dy₀.₇Y₀.₃O₁.₅ on GaN", "family": "amorphous insulators on GaN and silicon carbide", "design": {"channel": "GaN", "host": "Dy", "guest": "Y", "share": 0.3, "nitrogen": 0}, "what": "one periodic stack of amorphous Dy₀.₇Y₀.₃O₁.₅ and GaN(0001), with two interfaces", "formula": "Dy28Ga120Y12H18N120O69", "method": "Quenched from the melt with the learned potential PET-MAD, and partly relaxed in r²SCAN (our DFT code) with the channel's inner planes held. The barriers use this stack's line-up, HSE06 edges for the channel, and dielectric-dependent PBE0 edges for the vibrating glass. The channel is two mirrored halves, whose backs are capped with hydrogen and face each other across a gap.", "check_against_measurements": {"summary": "Barriers for holes were compared with 18 photoemission values from three groups, mostly of simple oxides on GaN. A change of insulator within one group's values was 0.63 eV off, against 1.03 eV for predicting no change, but among the metal oxides alone it was hardly better than predicting no change. Barriers for electrons failed the same check (1.6 eV off, no better than no change), and oxynitrides, the interface's own dipole and the other properties are unchecked.", "properties": {"barrier for holes": {"bar": "missed, with an error in a change of 0.63 eV, where 0.5 was allowed and predicting no change gives 1.03", "least_change_taken_as_resolved": "0.65 eV"}}, "failed": {"barrier for electrons": "an error in a change of 1.63 eV, against a bar of 0.50 and 1.60 for predicting no change"}}, "known_limit": "Against 12 measured cases on GaN and SiC, ten of this method's conduction edges were within about 0.8 eV, as often high as low. MgO's was about 3 eV too low, and that of an oxide of Al and Ti 1.5 eV too high. So a change in the barrier for electrons between insulators was no better than predicting none. Where our DFT code holds a lanthanide's 4f shell in the core, it uses pslibrary's PAW files with an added f projector. That projector was set by agreement with VASP, so a repeat in VASP isn't wholly independent.", "caveats": ["The learned potential treated Dy as Y. DFT has Dy with its 4f shell in the core, so the edges leave out any 4f levels.", "By our own rule, a cell is partly crystallised if its cations' strongest Bragg peak is over half a perfect crystal's. Glassy ones have 0.15 to 0.4 of it, and some lie between.", "The hybrid's gaps of these glasses can miss those of real films by about 2 eV either way. Silica's is 9.9 eV against a measured 8.9 (Afanas'ev and Stesmans, 2000), and MgO's barriers on GaN are 2.3 eV for holes and 0.1 for electrons, against a measured 1.2 and 2.8 (Supardan and colleagues, 2019)."], "quench_ps": 13.8, "partly_crystallised": false, "strongest_bragg_peak_of_the_cations": 0.281, "barriers_ev": {"electrons": 0.775, "holes": 1.475}, "r2scan_gap_at_one_k_point_ev": 2.422, "largest_force_left_ev_angstrom": 0.252, "structure_from_learned_potential": {"lattice_angstrom": [[9.567, 5.524, 0.0], [-9.567, 5.524, 0.0], [0.0, 0.0, 45.717]], "sites_fractional": [["Ga", 0.9895, 0.4936, 0.616], ["Ga", 0.1599, 0.8333, 0.6155], ["Ga", 0.9831, 0.9962, 0.6141], ["Ga", 0.169, 0.3412, 0.6133], ["Ga", 0.324, 0.6705, 0.6125], ["Ga", 0.3202, 0.1603, 0.6144], ["Ga", 0.4989, 0.5029, 0.6126], ["Ga", 0.6555, 0.8259, 0.6128], ["Ga", 0.5065, 0.006, 0.6157], ["Ga", 0.6529, 0.3332, 0.6116], ["Ga", 0.8333, 0.6633, 0.6133], ["Ga", 0.8356, 0.1745, 0.6129], ["N", 0.1531, 0.6643, 0.6003], ["N", 0.333, 0.9986, 0.6018], ["N", 0.1551, 0.1642, 0.6006], ["N", 0.3348, 0.5082, 0.5989], ["N", 0.4945, 0.8358, 0.5995], ["N", 0.4843, 0.3296, 0.5986], ["N", 0.6678, 0.6666, 0.5991], ["N", 0.8209, 0.9993, 0.5996], ["N", 0.6657, 0.1705, 0.5997], ["N", 0.8264, 0.4948, 0.5992], ["N", 0.9968, 0.8364, 0.6001], ["N", 0.001, 0.3372, 0.5992], ["Ga", 0.1641, 0.6661, 0.5575], ["Ga", 0.3338, 0.9996, 0.558], ["Ga", 0.1652, 0.1664, 0.5575], ["Ga", 0.3339, 0.5012, 0.5567], ["Ga", 0.4993, 0.834, 0.5569], ["Ga", 0.4974, 0.3328, 0.5564], ["Ga", 0.6671, 0.6667, 0.5566], ["Ga", 0.8319, 0.9999, 0.5569], ["Ga", 0.6663, 0.1665, 0.557], ["Ga", 0.8332, 0.4994, 0.5569], ["Ga", 0.9999, 0.834, 0.5573], ["Ga", 0.0004, 0.3345, 0.5569], ["N", 0.0, 0.5, 0.5429], ["N", 0.1667, 0.8333, 0.5429], ["N", 0.0, 0.0, 0.5429], ["N", 0.1667, 0.3333, 0.5429], ["N", 0.3333, 0.6667, 0.5429], ["N", 0.3333, 0.1667, 0.5429], ["N", 0.5, 0.5, 0.5429], ["N", 0.6667, 0.8333, 0.5429], ["N", 0.5, 0.0, 0.5429], ["N", 0.6667, 0.3333, 0.5429], ["N", 0.8333, 0.6667, 0.5429], ["N", 0.8333, 0.1667, 0.5429], ["Ga", 0.0, 0.5, 0.5001], ["Ga", 0.1667, 0.8333, 0.5001], ["Ga", 0.0, 0.0, 0.5001], ["Ga", 0.1667, 0.3333, 0.5001], ["Ga", 0.3333, 0.6667, 0.5001], ["Ga", 0.3333, 0.1667, 0.5001], ["Ga", 0.5, 0.5, 0.5001], ["Ga", 0.6667, 0.8333, 0.5001], ["Ga", 0.5, 0.0, 0.5001], ["Ga", 0.6667, 0.3333, 0.5001], ["Ga", 0.8333, 0.6667, 0.5001], ["Ga", 0.8333, 0.1667, 0.5001], ["N", 0.1667, 0.6667, 0.4861], ["N", 0.3333, 1.0, 0.4861], ["N", 0.1667, 0.1667, 0.4861], ["N", 0.3333, 0.5, 0.4861], ["N", 0.5, 0.8333, 0.4861], ["N", 0.5, 0.3333, 0.4861], ["N", 0.6667, 0.6667, 0.4861], ["N", 0.8333, 1.0, 0.4861], ["N", 0.6667, 0.1667, 0.4861], ["N", 0.8333, 0.5, 0.4861], ["N", 0.0, 0.8333, 0.4861], ["N", 1.0, 0.3333, 0.4861], ["Ga", 0.1667, 0.6667, 0.4433], ["Ga", 0.3333, 1.0, 0.4433], ["Ga", 0.1667, 0.1667, 0.4433], ["Ga", 0.3333, 0.5, 0.4433], ["Ga", 0.5, 0.8333, 0.4433], ["Ga", 0.5, 0.3333, 0.4433], ["Ga", 0.6667, 0.6667, 0.4433], ["Ga", 0.8333, 1.0, 0.4433], ["Ga", 0.6667, 0.1667, 0.4433], ["Ga", 0.8333, 0.5, 0.4433], ["Ga", 0.0, 0.8333, 0.4433], ["Ga", 1.0, 0.3333, 0.4433], ["N", 0.0, 0.5, 0.4293], ["N", 0.1667, 0.8333, 0.4293], ["N", 0.0, 0.0, 0.4293], ["N", 0.1667, 0.3333, 0.4293], ["N", 0.3333, 0.6667, 0.4293], ["N", 0.3333, 0.1667, 0.4293], ["N", 0.5, 0.5, 0.4293], ["N", 0.6667, 0.8333, 0.4293], ["N", 0.5, 0.0, 0.4293], ["N", 0.6667, 0.3333, 0.4293], ["N", 0.8333, 0.6667, 0.4293], ["N", 0.8333, 0.1667, 0.4293], ["Ga", 0.0, 0.5, 0.3865], ["Ga", 0.1667, 0.8333, 0.3865], ["Ga", 0.0, 0.0, 0.3865], ["Ga", 0.1667, 0.3333, 0.3865], ["Ga", 0.3333, 0.6667, 0.3865], ["Ga", 0.3333, 0.1667, 0.3865], ["Ga", 0.5, 0.5, 0.3865], ["Ga", 0.6667, 0.8333, 0.3865], ["Ga", 0.5, 0.0, 0.3865], ["Ga", 0.6667, 0.3333, 0.3865], ["Ga", 0.8333, 0.6667, 0.3865], ["Ga", 0.8333, 0.1667, 0.3865], ["N", 0.1667, 0.6667, 0.3725], ["N", 0.3333, 1.0, 0.3725], ["N", 0.1667, 0.1667, 0.3725], ["N", 0.3333, 0.5, 0.3725], ["N", 0.5, 0.8333, 0.3725], ["N", 0.5, 0.3333, 0.3725], ["N", 0.6667, 0.6667, 0.3725], ["N", 0.8333, 1.0, 0.3725], ["N", 0.6667, 0.1667, 0.3725], ["N", 0.8333, 0.5, 0.3725], ["N", 0.0, 0.8333, 0.3725], ["N", 1.0, 0.3333, 0.3725], ["H", 0.3333, 1.0, 0.3502], ["H", 0.1667, 0.1667, 0.3502], ["H", 0.3333, 0.5, 0.3502], ["H", 0.5, 0.8333, 0.3502], ["H", 0.6667, 0.6667, 0.3502], ["H", 0.6667, 0.1667, 0.3502], ["H", 0.8333, 0.5, 0.3502], ["H", 0.0, 0.8333, 0.3502], ["H", 1.0, 0.3333, 0.3502], ["Ga", 0.0056, 0.5044, 0.9982], ["Ga", 0.1765, 0.8376, 0.9971], ["Ga", 0.0121, 0.002, 0.9983], ["Ga", 0.1669, 0.3326, 0.9999], ["Ga", 0.3381, 0.6662, 0.9969], ["Ga", 0.3476, 0.1713, 0.9998], ["Ga", 0.504, 0.5012, 0.0008], ["Ga", 0.67, 0.8288, 0.9991], ["Ga", 0.507, 0.0014, 0.0003], ["Ga", 0.6738, 0.3373, 0.0103], ["Ga", 0.8395, 0.6688, 0.0003], ["Ga", 0.8398, 0.1653, 0.9991], ["N", 0.173, 0.6693, 0.0123], ["N", 0.3402, 0.0013, 0.0139], ["N", 0.177, 0.1697, 0.0132], ["N", 0.3354, 0.5006, 0.0137], ["N", 0.5042, 0.8323, 0.0132], ["N", 0.5063, 0.3371, 0.016], ["N", 0.6717, 0.6656, 0.0147], ["N", 0.8399, 0.9986, 0.0129], ["N", 0.6743, 0.1686, 0.0146], ["N", 0.8415, 0.5036, 0.0153], ["N", 0.0085, 0.8349, 0.0133], ["N", 0.0011, 0.3355, 0.0138], ["Ga", 0.1683, 0.6676, 0.0555], ["Ga", 0.3335, 0.9995, 0.0563], ["Ga", 0.1675, 0.167, 0.0561], ["Ga", 0.333, 0.5007, 0.0562], ["Ga", 0.5001, 0.8319, 0.056], ["Ga", 0.4983, 0.3338, 0.0584], ["Ga", 0.6674, 0.6668, 0.0568], ["Ga", 0.8343, 0.9993, 0.0559], ["Ga", 0.6676, 0.1642, 0.0579], ["Ga", 0.8373, 0.5034, 0.0581], ["Ga", 0.002, 0.8344, 0.056], ["Ga", 0.0, 0.334, 0.0563], ["N", 0.0, 0.5, 0.0708], ["N", 0.1667, 0.8333, 0.0708], ["N", 0.0, 0.0, 0.0708], ["N", 0.1667, 0.3333, 0.0708], ["N", 0.3333, 0.6667, 0.0708], ["N", 0.3333, 0.1667, 0.0708], ["N", 0.5, 0.5, 0.0708], ["N", 0.6667, 0.8333, 0.0708], ["N", 0.5, 0.0, 0.0708], ["N", 0.6667, 0.3333, 0.0708], ["N", 0.8333, 0.6667, 0.0708], ["N", 0.8333, 0.1667, 0.0708], ["Ga", 0.0, 0.5, 0.1136], ["Ga", 0.1667, 0.8333, 0.1136], ["Ga", 0.0, 0.0, 0.1136], ["Ga", 0.1667, 0.3333, 0.1136], ["Ga", 0.3333, 0.6667, 0.1136], ["Ga", 0.3333, 0.1667, 0.1136], ["Ga", 0.5, 0.5, 0.1136], ["Ga", 0.6667, 0.8333, 0.1136], ["Ga", 0.5, 0.0, 0.1136], ["Ga", 0.6667, 0.3333, 0.1136], ["Ga", 0.8333, 0.6667, 0.1136], ["Ga", 0.8333, 0.1667, 0.1136], ["N", 0.1667, 0.6667, 0.1276], ["N", 0.3333, 1.0, 0.1276], ["N", 0.1667, 0.1667, 0.1276], ["N", 0.3333, 0.5, 0.1276], ["N", 0.5, 0.8333, 0.1276], ["N", 0.5, 0.3333, 0.1276], ["N", 0.6667, 0.6667, 0.1276], ["N", 0.8333, 1.0, 0.1276], ["N", 0.6667, 0.1667, 0.1276], ["N", 0.8333, 0.5, 0.1276], ["N", 0.0, 0.8333, 0.1276], ["N", 1.0, 0.3333, 0.1276], ["Ga", 0.1667, 0.6667, 0.1704], ["Ga", 0.3333, 1.0, 0.1704], ["Ga", 0.1667, 0.1667, 0.1704], ["Ga", 0.3333, 0.5, 0.1704], ["Ga", 0.5, 0.8333, 0.1704], ["Ga", 0.5, 0.3333, 0.1704], ["Ga", 0.6667, 0.6667, 0.1704], ["Ga", 0.8333, 1.0, 0.1704], ["Ga", 0.6667, 0.1667, 0.1704], ["Ga", 0.8333, 0.5, 0.1704], ["Ga", 0.0, 0.8333, 0.1704], ["Ga", 1.0, 0.3333, 0.1704], ["N", 0.0, 0.5, 0.1844], ["N", 0.1667, 0.8333, 0.1844], ["N", 0.0, 0.0, 0.1844], ["N", 0.1667, 0.3333, 0.1844], ["N", 0.3333, 0.6667, 0.1844], ["N", 0.3333, 0.1667, 0.1844], ["N", 0.5, 0.5, 0.1844], ["N", 0.6667, 0.8333, 0.1844], ["N", 0.5, 0.0, 0.1844], ["N", 0.6667, 0.3333, 0.1844], ["N", 0.8333, 0.6667, 0.1844], ["N", 0.8333, 0.1667, 0.1844], ["Ga", 0.0, 0.5, 0.2272], ["Ga", 0.1667, 0.8333, 0.2272], ["Ga", 0.0, 0.0, 0.2272], ["Ga", 0.1667, 0.3333, 0.2272], ["Ga", 0.3333, 0.6667, 0.2272], ["Ga", 0.3333, 0.1667, 0.2272], ["Ga", 0.5, 0.5, 0.2272], ["Ga", 0.6667, 0.8333, 0.2272], ["Ga", 0.5, 0.0, 0.2272], ["Ga", 0.6667, 0.3333, 0.2272], ["Ga", 0.8333, 0.6667, 0.2272], ["Ga", 0.8333, 0.1667, 0.2272], ["N", 0.1667, 0.6667, 0.2412], ["N", 0.3333, 1.0, 0.2412], ["N", 0.1667, 0.1667, 0.2412], ["N", 0.3333, 0.5, 0.2412], ["N", 0.5, 0.8333, 0.2412], ["N", 0.5, 0.3333, 0.2412], ["N", 0.6667, 0.6667, 0.2412], ["N", 0.8333, 1.0, 0.2412], ["N", 0.6667, 0.1667, 0.2412], ["N", 0.8333, 0.5, 0.2412], ["N", 0.0, 0.8333, 0.2412], ["N", 1.0, 0.3333, 0.2412], ["H", 0.3333, 1.0, 0.2636], ["H", 0.1667, 0.1667, 0.2636], ["H", 0.3333, 0.5, 0.2636], ["H", 0.5, 0.8333, 0.2636], ["H", 0.6667, 0.6667, 0.2636], ["H", 0.6667, 0.1667, 0.2636], ["H", 0.8333, 0.5, 0.2636], ["H", 0.0, 0.8333, 0.2636], ["H", 1.0, 0.3333, 0.2636], ["O", 0.2013, 0.2718, 0.7971], ["O", 0.1276, 0.5849, 0.8223], ["Y", 0.0737, 0.3643, 0.8106], ["Dy", 0.9692, 0.628, 0.8112], ["Y", 0.737, 0.7143, 0.6799], ["Dy", 0.0043, 0.6448, 0.6848], ["O", 0.8171, 0.2038, 0.7126], ["O", 0.8082, 0.4829, 0.711], ["Dy", 0.0117, 0.7077, 0.9293], ["Dy", 0.2379, 0.6765, 0.7438], ["Y", 0.0506, 0.3172, 0.6866], ["O", 0.7324, 0.8904, 0.7141], ["O", 0.5446, 0.025, 0.9612], ["O", 0.8611, 0.7821, 0.9088], ["O", 0.5155, 0.516, 0.6531], ["O", 0.6804, 0.3095, 0.7682], ["O", 0.4328, 0.0548, 0.9107], ["O", 0.1979, 0.384, 0.6522], ["O", 0.5152, 0.7281, 0.8182], ["Dy", 0.3498, 0.8661, 0.6792], ["Dy", 0.4825, 0.3924, 0.8781], ["O", 0.4454, 0.3396, 0.7699], ["O", 0.9288, 0.9728, 0.6543], ["Dy", 0.4155, 0.5026, 0.8045], ["Dy", 0.1404, 0.2549, 0.8727], ["Dy", 0.0928, 0.9999, 0.6812], ["O", 0.4077, 0.7399, 0.7097], ["O", 0.991, 0.5133, 0.958], ["O", 0.959, 0.4659, 0.6565], ["O", 0.6527, 0.4289, 0.9088], ["O", 0.6868, 0.9312, 0.7762], ["O", 0.3982, 0.0818, 0.8059], ["Dy", 0.7733, 0.8215, 0.8039], ["Dy", 0.9798, 0.3463, 0.9336], ["Dy", 0.9778, 0.9018, 0.8705], ["O", 0.6038, 0.3156, 0.6504], ["O", 0.9414, 0.8031, 0.7054], ["O", 0.9568, 0.2545, 0.8475], ["Dy", 0.4383, 0.318, 0.6777], ["Dy", 0.4477, 0.8594, 0.9298], ["O", 0.843, 0.1577, 0.9589], ["O", 0.3583, 0.7788, 0.8822], ["O", 0.5455, 0.0189, 0.6575], ["O", 0.1549, 0.8401, 0.6565], ["O", 0.9825, 0.8246, 0.823], ["Y", 0.7296, 0.0008, 0.675], ["Y", 0.5888, 0.2128, 0.9361], ["O", 0.5195, 0.2496, 0.7136], ["O", 0.2645, 0.4502, 0.844], ["Dy", 0.5844, 0.3109, 0.8132], ["O", 0.4005, 0.8929, 0.7616], ["O", 0.0143, 0.6382, 0.7641], ["O", 0.9855, 0.2823, 0.7664], ["Y", 0.6306, 0.4637, 0.7423], ["Y", 0.1805, 0.5829, 0.8694], ["O", 0.2826, 0.1379, 0.6551], ["Dy", 0.2291, 0.0585, 0.9319], ["O", 0.2947, 0.3773, 0.7042], ["O", 0.1538, 0.4264, 0.902], ["O", 0.5742, 0.5845, 0.7116], ["Y", 0.562, 0.7359, 0.7427], ["Y", 0.3844, 0.0158, 0.8656], ["Y", 0.3826, 0.5742, 0.6779], ["O", 0.8409, 0.6494, 0.9611], ["Dy", 0.889, 0.3904, 0.7449], ["O", 0.0484, 0.1353, 0.7132], ["O", 0.1503, 0.9003, 0.8954], ["O", 0.5452, 0.2416, 0.8602], ["Dy", 0.0449, 0.8465, 0.7463], ["Y", 0.8425, 0.9774, 0.9355], ["O", 0.0345, 0.0083, 0.9579], ["O", 0.9914, 0.5671, 0.8906], ["O", 0.2242, 0.0671, 0.7526], ["O", 0.2994, 0.2701, 0.9056], ["Dy", 0.2352, 0.2898, 0.7477], ["O", 0.7742, 0.8903, 0.8494], ["O", 0.6649, 0.643, 0.7728], ["O", 0.805, 0.4377, 0.828], ["O", 0.0823, 0.5006, 0.714], ["O", 0.3378, 0.5581, 0.7631], ["O", 0.6305, 0.8008, 0.6534], ["O", 0.6746, 0.8069, 0.9593], ["Dy", 0.7865, 0.4052, 0.8761], ["O", 0.3116, 0.6936, 0.6523], ["O", 0.3479, 0.6655, 0.9561], ["O", 0.1473, 0.3373, 0.9603], ["O", 0.5035, 0.5886, 0.898], ["Dy", 0.3262, 0.4678, 0.9345], ["O", 0.8556, 0.1966, 0.6537], ["Y", 0.8697, 0.0647, 0.7456], ["Dy", 0.5113, 0.9123, 0.8023], ["Dy", 0.1751, 0.0659, 0.8047], ["O", 0.1899, 0.8161, 0.7148], ["O", 0.1803, 0.0941, 0.8511], ["Dy", 0.4401, 0.1168, 0.7543], ["O", 0.1938, 0.8548, 0.9565], ["O", 0.4036, 0.1878, 0.9612], ["O", 0.5492, 0.4691, 0.8331], ["O", 0.6456, 0.9179, 0.9043], ["O", 0.9576, 0.9557, 0.7742], ["O", 0.8497, 0.65, 0.6529], ["O", 0.4983, 0.4874, 0.9612], ["Dy", 0.5497, 0.7645, 0.8673], ["Dy", 0.6737, 0.6285, 0.9333], ["O", 0.7796, 0.2448, 0.9039], ["Dy", 0.7459, 0.3084, 0.6787], ["Dy", 0.775, 0.0841, 0.8705], ["O", 0.9585, 0.08, 0.8941], ["O", 0.5645, 0.9914, 0.847]]}, "structure_after_r2scan": {"lattice_angstrom": [[9.567, 5.524, 0.0], [-9.567, 5.524, 0.0], [0.0, 0.0, 45.717]], "sites_fractional": [["Ga", 0.9916, 0.4952, 0.6143], ["Ga", 0.1609, 0.8324, 0.6154], ["Ga", 0.9865, 0.9978, 0.6146], ["Ga", 0.1682, 0.3409, 0.6137], ["Ga", 0.3259, 0.6705, 0.6123], ["Ga", 0.3209, 0.1599, 0.615], ["Ga", 0.4993, 0.503, 0.613], ["Ga", 0.6578, 0.8256, 0.613], ["Ga", 0.5078, 0.005, 0.6162], ["Ga", 0.6526, 0.3322, 0.6123], ["Ga", 0.8338, 0.6635, 0.6136], ["Ga", 0.8384, 0.1731, 0.6124], ["N", 0.1557, 0.6652, 0.5999], ["N", 0.3344, 0.9987, 0.6021], ["N", 0.1573, 0.1652, 0.6008], ["N", 0.3351, 0.5074, 0.5992], ["N", 0.4967, 0.8359, 0.5997], ["N", 0.4852, 0.3291, 0.5993], ["N", 0.6681, 0.6657, 0.5992], ["N", 0.8232, 0.998, 0.5996], ["N", 0.6672, 0.1702, 0.6002], ["N", 0.8254, 0.4944, 0.5992], ["N", 0.9981, 0.8365, 0.6003], ["N", 0.002, 0.3372, 0.5987], ["Ga", 0.1645, 0.6664, 0.5572], ["Ga", 0.334, 0.9997, 0.5581], ["Ga", 0.1653, 0.1665, 0.5576], ["Ga", 0.3338, 0.501, 0.5568], ["Ga", 0.4998, 0.8343, 0.5571], ["Ga", 0.4975, 0.3327, 0.5568], ["Ga", 0.6673, 0.6665, 0.5568], ["Ga", 0.8322, 0.9996, 0.5569], ["Ga", 0.6665, 0.1667, 0.5572], ["Ga", 0.8327, 0.4994, 0.5569], ["Ga", 0.0001, 0.8339, 0.5575], ["Ga", 0.0008, 0.3344, 0.5566], ["N", 0.0, 0.5, 0.5429], ["N", 0.1667, 0.8333, 0.5429], ["N", 0.0, 0.0, 0.5429], ["N", 0.1667, 0.3333, 0.5429], ["N", 0.3333, 0.6667, 0.5429], ["N", 0.3333, 0.1667, 0.5429], ["N", 0.5, 0.5, 0.5429], ["N", 0.6667, 0.8333, 0.5429], ["N", 0.5, 0.0, 0.5429], ["N", 0.6667, 0.3333, 0.5429], ["N", 0.8333, 0.6667, 0.5429], ["N", 0.8333, 0.1667, 0.5429], ["Ga", 0.0, 0.5, 0.5001], ["Ga", 0.1667, 0.8333, 0.5001], ["Ga", 0.0, 0.0, 0.5001], ["Ga", 0.1667, 0.3333, 0.5001], ["Ga", 0.3333, 0.6667, 0.5001], ["Ga", 0.3333, 0.1667, 0.5001], ["Ga", 0.5, 0.5, 0.5001], ["Ga", 0.6667, 0.8333, 0.5001], ["Ga", 0.5, 0.0, 0.5001], ["Ga", 0.6667, 0.3333, 0.5001], ["Ga", 0.8333, 0.6667, 0.5001], ["Ga", 0.8333, 0.1667, 0.5001], ["N", 0.1667, 0.6667, 0.4861], ["N", 0.3333, 1.0, 0.4861], ["N", 0.1667, 0.1667, 0.4861], ["N", 0.3333, 0.5, 0.4861], ["N", 0.5, 0.8333, 0.4861], ["N", 0.5, 0.3333, 0.4861], ["N", 0.6667, 0.6667, 0.4861], ["N", 0.8333, 1.0, 0.4861], ["N", 0.6667, 0.1667, 0.4861], ["N", 0.8333, 0.5, 0.4861], ["N", 0.0, 0.8333, 0.4861], ["N", 1.0, 0.3333, 0.4861], ["Ga", 0.1667, 0.6667, 0.4433], ["Ga", 0.3333, 1.0, 0.4433], ["Ga", 0.1667, 0.1667, 0.4433], ["Ga", 0.3333, 0.5, 0.4433], ["Ga", 0.5, 0.8333, 0.4433], ["Ga", 0.5, 0.3333, 0.4433], ["Ga", 0.6667, 0.6667, 0.4433], ["Ga", 0.8333, 1.0, 0.4433], ["Ga", 0.6667, 0.1667, 0.4433], ["Ga", 0.8333, 0.5, 0.4433], ["Ga", 0.0, 0.8333, 0.4433], ["Ga", 1.0, 0.3333, 0.4433], ["N", 0.0, 0.5, 0.4293], ["N", 0.1667, 0.8333, 0.4293], ["N", 0.0, 0.0, 0.4293], ["N", 0.1667, 0.3333, 0.4293], ["N", 0.3333, 0.6667, 0.4293], ["N", 0.3333, 0.1667, 0.4293], ["N", 0.5, 0.5, 0.4293], ["N", 0.6667, 0.8333, 0.4293], ["N", 0.5, 0.0, 0.4293], ["N", 0.6667, 0.3333, 0.4293], ["N", 0.8333, 0.6667, 0.4293], ["N", 0.8333, 0.1667, 0.4293], ["Ga", 0.0, 0.5, 0.3865], ["Ga", 0.1667, 0.8333, 0.3865], ["Ga", 0.0, 0.0, 0.3865], ["Ga", 0.1667, 0.3333, 0.3865], ["Ga", 0.3333, 0.6667, 0.3865], ["Ga", 0.3333, 0.1667, 0.3865], ["Ga", 0.5, 0.5, 0.3865], ["Ga", 0.6667, 0.8333, 0.3865], ["Ga", 0.5, 0.0, 0.3865], ["Ga", 0.6667, 0.3333, 0.3865], ["Ga", 0.8333, 0.6667, 0.3865], ["Ga", 0.8333, 0.1667, 0.3865], ["N", 0.1667, 0.6667, 0.3725], ["N", 0.3333, 1.0, 0.3725], ["N", 0.1667, 0.1667, 0.3725], ["N", 0.3333, 0.5, 0.3725], ["N", 0.5, 0.8333, 0.3725], ["N", 0.5, 0.3333, 0.3725], ["N", 0.6667, 0.6667, 0.3725], ["N", 0.8333, 1.0, 0.3725], ["N", 0.6667, 0.1667, 0.3725], ["N", 0.8333, 0.5, 0.3725], ["N", 0.0, 0.8333, 0.3725], ["N", 1.0, 0.3333, 0.3725], ["H", 0.3333, 1.0, 0.3502], ["H", 0.1667, 0.1667, 0.3502], ["H", 0.3333, 0.5, 0.3502], ["H", 0.5, 0.8333, 0.3502], ["H", 0.6667, 0.6667, 0.3502], ["H", 0.6667, 0.1667, 0.3502], ["H", 0.8333, 0.5, 0.3502], ["H", 0.0, 0.8333, 0.3502], ["H", 1.0, 0.3333, 0.3502], ["Ga", 0.0055, 0.5048, 0.9989], ["Ga", 0.1752, 0.8365, 0.9976], ["Ga", 0.0099, 0.0011, 0.9977], ["Ga", 0.1645, 0.3317, 0.9997], ["Ga", 0.3364, 0.6646, 0.997], ["Ga", 0.3473, 0.1702, 0.9997], ["Ga", 0.5036, 0.5009, 0.0009], ["Ga", 0.6694, 0.8285, 0.999], ["Ga", 0.5041, 0.9984, 0.0002], ["Ga", 0.6713, 0.3375, 0.0098], ["Ga", 0.8396, 0.67, 1.0], ["Ga", 0.8378, 0.1708, 0.9994], ["N", 0.1731, 0.6694, 0.0128], ["N", 0.3392, 0.0002, 0.0142], ["N", 0.1755, 0.1685, 0.0128], ["N", 0.3342, 0.4992, 0.0135], ["N", 0.5034, 0.8304, 0.0132], ["N", 0.5044, 0.3366, 0.0161], ["N", 0.6716, 0.666, 0.0146], ["N", 0.839, 0.0016, 0.0121], ["N", 0.6706, 0.1683, 0.0145], ["N", 0.8398, 0.5036, 0.0149], ["N", 0.0078, 0.8357, 0.0134], ["N", 0.0007, 0.3364, 0.0143], ["Ga", 0.1685, 0.6679, 0.0557], ["Ga", 0.3332, 0.9992, 0.0564], ["Ga", 0.1675, 0.1667, 0.0558], ["Ga", 0.3328, 0.5005, 0.0561], ["Ga", 0.4999, 0.8316, 0.056], ["Ga", 0.4978, 0.3336, 0.0583], ["Ga", 0.6674, 0.667, 0.0567], ["Ga", 0.8344, 0.9997, 0.0556], ["Ga", 0.667, 0.1643, 0.0577], ["Ga", 0.8371, 0.5034, 0.0578], ["Ga", 0.0021, 0.8346, 0.056], ["Ga", 0.0002, 0.3341, 0.0565], ["N", 0.0, 0.5, 0.0708], ["N", 0.1667, 0.8333, 0.0708], ["N", 0.0, 0.0, 0.0708], ["N", 0.1667, 0.3333, 0.0708], ["N", 0.3333, 0.6667, 0.0708], ["N", 0.3333, 0.1667, 0.0708], ["N", 0.5, 0.5, 0.0708], ["N", 0.6667, 0.8333, 0.0708], ["N", 0.5, 0.0, 0.0708], ["N", 0.6667, 0.3333, 0.0708], ["N", 0.8333, 0.6667, 0.0708], ["N", 0.8333, 0.1667, 0.0708], ["Ga", 0.0, 0.5, 0.1136], ["Ga", 0.1667, 0.8333, 0.1136], ["Ga", 0.0, 0.0, 0.1136], ["Ga", 0.1667, 0.3333, 0.1136], ["Ga", 0.3333, 0.6667, 0.1136], ["Ga", 0.3333, 0.1667, 0.1136], ["Ga", 0.5, 0.5, 0.1136], ["Ga", 0.6667, 0.8333, 0.1136], ["Ga", 0.5, 0.0, 0.1136], ["Ga", 0.6667, 0.3333, 0.1136], ["Ga", 0.8333, 0.6667, 0.1136], ["Ga", 0.8333, 0.1667, 0.1136], ["N", 0.1667, 0.6667, 0.1276], ["N", 0.3333, 1.0, 0.1276], ["N", 0.1667, 0.1667, 0.1276], ["N", 0.3333, 0.5, 0.1276], ["N", 0.5, 0.8333, 0.1276], ["N", 0.5, 0.3333, 0.1276], ["N", 0.6667, 0.6667, 0.1276], ["N", 0.8333, 1.0, 0.1276], ["N", 0.6667, 0.1667, 0.1276], ["N", 0.8333, 0.5, 0.1276], ["N", 0.0, 0.8333, 0.1276], ["N", 1.0, 0.3333, 0.1276], ["Ga", 0.1667, 0.6667, 0.1704], ["Ga", 0.3333, 1.0, 0.1704], ["Ga", 0.1667, 0.1667, 0.1704], ["Ga", 0.3333, 0.5, 0.1704], ["Ga", 0.5, 0.8333, 0.1704], ["Ga", 0.5, 0.3333, 0.1704], ["Ga", 0.6667, 0.6667, 0.1704], ["Ga", 0.8333, 1.0, 0.1704], ["Ga", 0.6667, 0.1667, 0.1704], ["Ga", 0.8333, 0.5, 0.1704], ["Ga", 0.0, 0.8333, 0.1704], ["Ga", 1.0, 0.3333, 0.1704], ["N", 0.0, 0.5, 0.1844], ["N", 0.1667, 0.8333, 0.1844], ["N", 0.0, 0.0, 0.1844], ["N", 0.1667, 0.3333, 0.1844], ["N", 0.3333, 0.6667, 0.1844], ["N", 0.3333, 0.1667, 0.1844], ["N", 0.5, 0.5, 0.1844], ["N", 0.6667, 0.8333, 0.1844], ["N", 0.5, 0.0, 0.1844], ["N", 0.6667, 0.3333, 0.1844], ["N", 0.8333, 0.6667, 0.1844], ["N", 0.8333, 0.1667, 0.1844], ["Ga", 0.0, 0.5, 0.2272], ["Ga", 0.1667, 0.8333, 0.2272], ["Ga", 0.0, 0.0, 0.2272], ["Ga", 0.1667, 0.3333, 0.2272], ["Ga", 0.3333, 0.6667, 0.2272], ["Ga", 0.3333, 0.1667, 0.2272], ["Ga", 0.5, 0.5, 0.2272], ["Ga", 0.6667, 0.8333, 0.2272], ["Ga", 0.5, 0.0, 0.2272], ["Ga", 0.6667, 0.3333, 0.2272], ["Ga", 0.8333, 0.6667, 0.2272], ["Ga", 0.8333, 0.1667, 0.2272], ["N", 0.1667, 0.6667, 0.2412], ["N", 0.3333, 1.0, 0.2412], ["N", 0.1667, 0.1667, 0.2412], ["N", 0.3333, 0.5, 0.2412], ["N", 0.5, 0.8333, 0.2412], ["N", 0.5, 0.3333, 0.2412], ["N", 0.6667, 0.6667, 0.2412], ["N", 0.8333, 1.0, 0.2412], ["N", 0.6667, 0.1667, 0.2412], ["N", 0.8333, 0.5, 0.2412], ["N", 0.0, 0.8333, 0.2412], ["N", 1.0, 0.3333, 0.2412], ["H", 0.3333, 1.0, 0.2636], ["H", 0.1667, 0.1667, 0.2636], ["H", 0.3333, 0.5, 0.2636], ["H", 0.5, 0.8333, 0.2636], ["H", 0.6667, 0.6667, 0.2636], ["H", 0.6667, 0.1667, 0.2636], ["H", 0.8333, 0.5, 0.2636], ["H", 0.0, 0.8333, 0.2636], ["H", 1.0, 0.3333, 0.2636], ["O", 0.1864, 0.2517, 0.7925], ["O", 0.1211, 0.5692, 0.8225], ["Y", 0.0652, 0.3449, 0.8099], ["Dy", 0.9658, 0.6154, 0.8112], ["Y", 0.7303, 0.704, 0.6815], ["Dy", 0.0016, 0.64, 0.6853], ["O", 0.8221, 0.1968, 0.7111], ["O", 0.7895, 0.4629, 0.7094], ["Dy", 0.0146, 0.6997, 0.9291], ["Dy", 0.2341, 0.6667, 0.7442], ["Y", 0.0599, 0.301, 0.6897], ["O", 0.7309, 0.8831, 0.7146], ["O", 0.5396, 0.0094, 0.9611], ["O", 0.8462, 0.7043, 0.8996], ["O", 0.5126, 0.5125, 0.6535], ["O", 0.671, 0.2949, 0.7672], ["O", 0.4249, 0.0418, 0.9106], ["O", 0.1936, 0.3804, 0.6526], ["O", 0.5158, 0.7133, 0.8203], ["Dy", 0.3495, 0.8588, 0.6798], ["Dy", 0.4767, 0.3837, 0.8799], ["O", 0.4517, 0.3379, 0.7775], ["O", 0.9424, 0.9816, 0.6549], ["Dy", 0.4083, 0.4877, 0.8055], ["Dy", 0.1337, 0.2348, 0.8738], ["Dy", 0.0967, 0.9881, 0.6817], ["O", 0.4023, 0.732, 0.7099], ["O", 0.9968, 0.5197, 0.9591], ["O", 0.9616, 0.4713, 0.6543], ["O", 0.6364, 0.4103, 0.9124], ["O", 0.6812, 0.915, 0.7774], ["O", 0.3991, 0.0691, 0.8084], ["Dy", 0.7659, 0.8048, 0.8053], ["Dy", 0.9832, 0.3616, 0.9316], ["Dy", 0.9673, 0.8835, 0.8714], ["O", 0.6048, 0.3081, 0.6519], ["O", 0.9365, 0.7909, 0.7055], ["O", 0.9572, 0.2293, 0.8465], ["Dy", 0.4426, 0.3173, 0.6787], ["Dy", 0.4338, 0.8483, 0.929], ["O", 0.8323, 0.1784, 0.9589], ["O", 0.353, 0.7623, 0.8819], ["O", 0.5465, 0.0139, 0.658], ["O", 0.155, 0.8338, 0.6567], ["O", 0.979, 0.8122, 0.8238], ["Y", 0.7331, 0.9979, 0.6758], ["Y", 0.5871, 0.1991, 0.9356], ["O", 0.4449, 0.2414, 0.7225], ["O", 0.2556, 0.4254, 0.8435], ["Dy", 0.5843, 0.308, 0.8154], ["O", 0.3976, 0.8781, 0.7626], ["O", 0.0052, 0.6232, 0.7636], ["O", 0.9475, 0.2604, 0.7694], ["Y", 0.6208, 0.4503, 0.7446], ["Y", 0.1806, 0.5642, 0.8689], ["O", 0.286, 0.1385, 0.6558], ["Dy", 0.2247, 0.0514, 0.9325], ["O", 0.2814, 0.3709, 0.7047], ["O", 0.158, 0.4122, 0.9016], ["O", 0.5641, 0.5698, 0.7122], ["Y", 0.5576, 0.7267, 0.7437], ["Y", 0.3819, 0.0143, 0.8646], ["Y", 0.3751, 0.5652, 0.6784], ["O", 0.8478, 0.661, 0.9606], ["Dy", 0.8792, 0.3776, 0.7439], ["O", 0.0559, 0.1166, 0.7163], ["O", 0.1389, 0.8893, 0.8977], ["O", 0.5424, 0.2371, 0.8616], ["Dy", 0.0349, 0.831, 0.7472], ["Y", 0.8316, 0.9983, 0.938], ["O", 0.0235, 0.0057, 0.9572], ["O", 0.9996, 0.5385, 0.8959], ["O", 0.2205, 0.0379, 0.7579], ["O", 0.2947, 0.2584, 0.9071], ["Dy", 0.2599, 0.2564, 0.7456], ["O", 0.7709, 0.8817, 0.8505], ["O", 0.6661, 0.6343, 0.7725], ["O", 0.803, 0.435, 0.8309], ["O", 0.0743, 0.4905, 0.7133], ["O", 0.3497, 0.5736, 0.7654], ["O", 0.6394, 0.801, 0.6534], ["O", 0.6818, 0.8089, 0.9592], ["Dy", 0.7858, 0.4202, 0.8795], ["O", 0.315, 0.6919, 0.6521], ["O", 0.3446, 0.6581, 0.9563], ["O", 0.139, 0.3339, 0.9603], ["O", 0.4985, 0.5806, 0.8994], ["Dy", 0.3248, 0.4587, 0.9354], ["O", 0.863, 0.1916, 0.6529], ["Y", 0.8686, 0.0533, 0.748], ["Dy", 0.5048, 0.8896, 0.8039], ["Dy", 0.1594, 0.0478, 0.8056], ["O", 0.1857, 0.8091, 0.7149], ["O", 0.1825, 0.081, 0.8521], ["Dy", 0.4381, 0.0955, 0.7599], ["O", 0.1946, 0.8527, 0.9573], ["O", 0.4039, 0.1806, 0.9616], ["O", 0.5494, 0.4664, 0.8355], ["O", 0.6416, 0.9135, 0.9054], ["O", 0.9493, 0.9398, 0.7754], ["O", 0.848, 0.6499, 0.6532], ["O", 0.502, 0.4869, 0.9615], ["Dy", 0.5498, 0.7561, 0.8688], ["Dy", 0.6759, 0.6275, 0.933], ["O", 0.7793, 0.2448, 0.9023], ["Dy", 0.7706, 0.3115, 0.6747], ["Dy", 0.7696, 0.0777, 0.8702], ["O", 0.9481, 0.0596, 0.8955], ["O", 0.5603, 0.9792, 0.8475]]}, "definitions": "The barrier for holes is the channel's valence edge less the insulator's, and that for electrons is the insulator's conduction edge less the channel's. By our own rule, the glass's valence edge passes over one filled level for every 20 anions, which in oxides usually puts it 0.2 to 0.7 eV under the highest, and with nitrogen can put it further. Its conduction edge passes over up to as many empty levels that are spread over fewer than ten atoms.", "run_times": ["r²SCAN and HSE06 on the channel's crystal in our DFT code (4 atoms): 11 s on 16 vCPUs (Intel Xeon).", "melt, quench and vibrations of the glass with PET-MAD, 6 runs (100 atoms): 1,499 to 1,558 s each on 4 vCPUs (AMD EPYC).", "r²SCAN relaxation of the glass in our DFT code, 6 runs (100 atoms): 156 to 472 s each on 16 vCPUs (Intel Xeon).", "levels of the glass in our DFT code, once with HSE06 and twice with dielectric-dependent PBE0, 6 runs (100 atoms): 427 to 939 s each on 16 vCPUs (Intel Xeon).", "melt and quench of the insulator on the channel with PET-MAD, 10 runs (277 atoms): 1,023 to 1,332 s each on 16 vCPUs (AMD EPYC, Intel Xeon).", "r²SCAN relaxation of the stack in our DFT code, 10 runs (367 atoms): 448 to 1,410 s each on 16 vCPUs (Intel Xeon)."]}